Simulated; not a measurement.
{"formula": "MgMnSe2", "space_group": "R3m", "property": "magnetic ordering temperature, exchange couplings and magnons", "method": {"name": "r²SCAN linear response, with a classical Monte Carlo", "program": "The DFT code and UppASD 6.0.2", "known_error": "On insulators it came within a fifth of the measured ordering temperature for 10 of 16 in our first test, but within a quarter for only 3 of 11 in a second, where it gave 0.5 to 5 times the measured one."}, "notes": ["These values belong to the calculated collinear order, which may well not be the real one, and another order would have others.", "The spins are turned slightly, with all the electrons free to relax, and the energy is mapped on E = −Σ J e·e over pairs of unit vectors, so a positive J favours parallel spins.", "The response is on a k-mesh of 96 points, with 92 empty bands and a smearing of 0.05 eV.", "The model leaves out anisotropy, which can hold a collinear order against a small gain.", "The Curie–Weiss temperature is much rougher than an ordering temperature, and can have the wrong sign where couplings compete.", "A coupling's neighbours are the number of such pairs that an atom of its first site has, on average.", "With the same couplings, quantum spins S would have mean-field and Curie–Weiss temperatures (S + 1)/S times as large as these classical ones.", "For Cr, Mn, Fe and Ni, r²SCAN's couplings are about 1.1 to 1.7 times too strong (judging by Alaei et al., arXiv:2504.15764). Classical spins order too low, which partly hides that in the temperature.", "The remaining notes are on the crystal's structure and ground state.", "Without a U, the gap in r²SCAN+rVV10 of a compound with moments on an open d shell can be several times too narrow.", "r²SCAN+rVV10 can choose the wrong magnetic order, or give one to a crystal that really has none."], "caution": "Some of these results are doubtful; see the notes after them.", "structure": {"cell": {"a": 4.156, "c": 20.371}, "sites": [["Mg", "3a", 0, 0, 0], ["Mn", "3a", 0, 0, 0.5], ["Se", "3a", 0, 0, 0.1263], ["Se", "3a", 0, 0, 0.6242]], "relaxed_in": "r²SCAN+rVV10", "starting_structure": "a calculated one from the Alexandria database"}, "values": {"neel_temperature_K": null, "mean_field_temperature_K": null, "curie_weiss_temperature_K": -394, "model_keeps_the_order": false, "magnon_bandwidth_meV": null, "mean_spins_with_what_they_induce_μB": {"Mn": 4.9}, "chief_couplings": [{"pair": "Mn–Mn", "distance_Å": 4.16, "neighbours": 6, "spins": "67% opposed", "J_meV": -16.8}, {"pair": "Mn–Mn", "distance_Å": 7.2, "neighbours": 6, "spins": "67% opposed", "J_meV": 0.24}, {"pair": "Mn–Mn", "distance_Å": 7.2, "neighbours": 6, "spins": "33% opposed", "J_meV": 0.02}, {"pair": "Mn–Mn", "distance_Å": 8.31, "neighbours": 6, "spins": "opposed", "J_meV": -0.42}, {"pair": "Mn–Mn", "distance_Å": 8.31, "neighbours": 6, "spins": "parallel", "J_meV": -0.06}]}, "ground_state": {"method": "r²SCAN+rVV10", "program": "dft", "energy_above_hull_meV_per_atom": 33, "magnetic_order": "antiferromagnetic"}, "notes_on_the_results": {"notes": ["In this calculation it is an insulator.", "All of one atom's couplings add up to: Mn +35.3 meV. In such a sum each counts as positive where it favours this order. The model fades them out between 7 and 14 Å, and each sum is of the faded ones, though the chief couplings are given whole. In the model, parallel spins lie 68 meV per spin above this order, with the structure held.", "Cooled in UppASD, the model ends in a spiral or canted state, 8.4 meV per spin below this order. That gain is 32.4% of the cooled state's energy. In that state the Mn–Mn pairs at 4.16 Å that are parallel in this order have a mean cosine of −0.50, and the Mn–Mn pairs at 4.16 Å that are opposed in this order have a mean cosine of −0.50.", "In a classical Monte Carlo (UppASD) the cooled state orders at 62 K, against 201 K in mean field. Since that state isn't the collinear order that was calculated, neither of its temperatures is given as a value. Couplings from small turns may not hold so far from the calculated order, so they suggest only that turning some spins would lower it. In two directions or three the order has next to no stiffness against a slow twist, since its couplings are weak there, or cancel. The Monte Carlo's figure then rests on what little holds the order together, and on the shape of the sample that was simulated, so it isn't given as a value. Whether and where the real crystal orders would also depend on quantum fluctuations and on the anisotropy, which is left out.", "The remaining notes are on the crystal's structure and ground state.", "A non-collinear magnetic order, of which none was calculated, is likely to be lower.", "In its magnetic order, a distortion strains the crystal by up to 0.4%, which is averaged out in the structure that is given."]}, "run_times": {"this_property": ["r²SCAN single point (8 atoms, 80 k-points, spin-polarised, light settings): 14 s on 4 vCPUs (Intel Xeon).", "r²SCAN single point with exchange couplings (8 atoms, 96 k-points, spin-polarised): 2.0 min on 16 vCPUs (AMD EPYC).", "UppASD, classical Heisenberg Monte Carlo temperature scan with the model's ground state (2 spins and 102 couplings per cell, supercells of some thousands of spins): 27 s on 16 vCPUs (AMD EPYC).", "Together these used 40 vCPU-minutes."]}}